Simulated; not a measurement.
{"formula": "Ba2ScTcO6", "space_group": "C2/m", "property": "orbital make-up of the electronic states", "method": {"name": "r²SCAN, with Löwdin's projections of the states", "program": "our DFT code", "known_error": "In our tests on 61 crystals, our DFT code and VASP agreed within 0.05 eV on a centre and 1 point on a share nine times in ten, but another choice of orbitals often changes a share by 10 to 60% of itself, and typically moves a centre by 0.1 eV, or by 0.3 for an early metal's d and 0.7 for a metal's p."}, "notes": ["Our DFT code projects the states on free atoms' orbitals, made orthogonal by Löwdin's method, and our own script averages over energy, so counts and shares are approximate.", "A shell's centre is the mean energy of the middle 80% of its filled states, over all its element's atoms, and its marks are the means around their 10% and 90% points. Its count includes its share of the bonds, so a formally empty shell has one too.", "What a shell has below the lowest energy that is counted, as in the 2s bands of N, O and F, is left out, so its count can be short.", "Energies are from the Fermi level, and states are counted down to −12 eV, or −17 for Ba 5p. A shell may have gaps between its marks, so its centre is a mean and needn't be a level. Weight in a distant band can pull a mark far out, and the centre too.", "Densities of states are of both spins, and are converged to about 5%, except beside narrow peaks and in dips. Those at the Fermi level are averaged over about 0.1 eV, so beside a steep edge they take in its tail.", "The rest of the states lies in shells that aren't named, such as most elements' outer s, or in no orbital, as between the atoms. Most metals' empty p shells aren't projected on, so their neighbours' counts and shares take in part of that weight.", "The empty d shell of Ba is projected on for the shares, and not for the counts.", "The d shells of Ba and Sc are wide enough to take in part of the neighbours' states, so their weight in the filled states and at the Fermi level can be too high.", "These states are calculated without spin–orbit coupling, which would split Ba 5p.", "The remaining notes are on the crystal's structure and ground state.", "Without a U, r²SCAN can turn an insulating oxide or halide with moments into a metal.", "r²SCAN can give a metal moments that are too large, or that the real one lacks, and can choose the wrong order."], "caution": "The crystal's structure or ground state is in some doubt; see the notes after the results.", "values": {"filled_shells": {"Ba 5p": {"electrons_per_atom": 5.9, "centre_eV": -12.22, "lower_mark_eV": -12.4, "upper_mark_eV": -11.5}, "Sc 3d": {"electrons_per_atom": 1.3, "centre_eV": -3.87, "lower_mark_eV": -5.7, "upper_mark_eV": -1.9}, "Tc 4d": {"electrons_per_atom": 4.5, "centre_eV": -4.53, "lower_mark_eV": -6.1, "upper_mark_eV": -0.3}, "O 2p": {"electrons_per_atom": 5.0, "centre_eV": -3.48, "lower_mark_eV": -5.6, "upper_mark_eV": -2.1}}, "states_at_the_fermi_level_per_eV_per_atom": 0.17, "mean_states_per_eV_per_atom_in_ranges_from_the_fermi_level": {"−1.5 to 0 eV": 0.13, "−0.3 to 0 eV": 0.38, "0 to 0.3 eV": 0.31, "0 to 1.5 eV": 0.18}, "shares_at_the_fermi_level_percent": {"Tc 4d": 54, "O 2p": 38, "Ba 5d": 4, "Sc 3d": 2, "the rest": 2}, "states_at_the_fermi_level_per_eV_per_atom_of_its_element": {"Ba 5d": 0.031, "Sc 3d": 0.035, "Tc 4d": 0.94, "O 2p": 0.11}}, "structure": {"cell": {"a": 10.145, "b": 5.848, "c": 10.19, "beta": 108.88}, "sites": [["Ba", "4i", 0.1291, 0, 0.387], ["Ba", "4i", 0.2822, 0, 0.8527], ["Sc", "4i", 0.405, 0, 0.2158], ["Tc", "2a", 0, 0, 0], ["Tc", "2d", 0, 0.5, 0.5], ["O", "4i", 0.2038, 0, 0.1082], ["O", "4i", 0.3855, 0, 0.6168], ["O", "8j", 0.0318, 0.2389, 0.8774], ["O", "8j", 0.1176, 0.2708, 0.6228]], "relaxed_in": "r²SCAN", "starting_structure": "a calculated one from the Alexandria database"}, "ground_state": {"method": "r²SCAN", "program": "our DFT code", "energy_above_hull_meV_per_atom": 20, "magnetic_order": "antiferromagnetic", "kind_of_order_is_decided_in_this_method": false}, "notes_on_the_results": {"notes": ["Within 1.5 eV of the Fermi level the density of states, per eV and atom and averaged over about 0.1 eV, is highest (0.62) at −0.30 eV. It stays above half of that from −0.42 to −0.12 eV. Unaveraged, it is under 0.002, as in a gap or a very light band, from about −1.67 to −0.53 eV.", "The remaining notes are on the crystal's structure and ground state.", "The crystal's relaxation began in space group R-3m with 20 atoms in the primitive cell, and didn't keep that symmetry.", "The magnetic order is undecided, since the lowest states are too close to rank with confidence.", "Against the structure on which the magnetic orders were first compared, the lowest one's relaxation shifts atoms by up to 0.12 Å."]}, "run_times": {"this_property": ["Our DFT code, r²SCAN single point with density of states, 2 runs (40 atoms, 96 k-points, 539-point k-mesh for the density of states, spin-polarised): 24 to 27 min each on 16 vCPUs (Intel Xeon).", "Of these, the runs added for the analysis of the shells (methods run: r²SCAN) used 6.4 vCPU-hours.", "Of these, the runs added for the analysis of the Fermi level (methods run: r²SCAN) used 7.1 vCPU-hours.", "A calculation may also rest on runs that weren't added for it."]}}